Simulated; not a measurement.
{"molecule": "C2H5Br", "what": "The cross section and rate for the ionisation of bromoethane by electrons, with its polarisability, in the gas", "formula": "C2H5Br", "smiles": "CCBr", "about": "Each species is calculated as one molecule in vacuum, in its lowest form found. Molecules are chosen to fill series, and some have never been made.", "series": ["The ions of ethyl halides, in the gas"], "method": {"structure": "The lowest form found of the neutral, a singlet, from starts that the learned potential OrbMol-v2 proposed. It was relaxed in ωB97X-D3(BJ), in PySCF.", "cross_section": "The binary-encounter-Bethe (BEB) model of Kim and Rudd (Phys. Rev. A 50, 3954), a formula with no fitted constant, on the binding and kinetic energies of Hartree–Fock orbitals from PySCF 2.15.1. Those are in def2-TZVP. The level with the largest share (94%) of the orbital that ωB97X-D3(BJ)'s ion lacks is moved to ωB97M-V's vertical ionisation energy, as is any that lies above that, and the others keep Hartree–Fock's energies, which are often too deep. The rates depend strongly on those levels, so they're rougher than the peak. It's the total over all the ions that a collision gives, but leaves out excitation followed by autoionisation. Orbitals of like energies are listed together. Atoms beyond Ne have that basis uncontracted, and SBKJC core potentials, after Huo and Kim (Chem. Phys. Lett. 319, 576). Ionisation from those cores is left out.", "on_G₀W₀'s_levels": "The same sum, on ωB97X-D3(BJ)'s orbitals in that basis, with their binding energies from PySCF's G₀W₀ (density-fitted, by analytic continuation), and with no level moved. Each estimates a band of the photoelectron spectrum, without spin–orbit coupling, though beyond about 20 eV a real band often breaks up into satellites. Levels that DFT puts deeper than 40 eV only keep DFT's energies, and are marked so. A level's make-up is Löwdin's, in the free atoms' orbitals.", "dipole_and_polarisability": "ωB97M-V without its VV10 term, in PySCF, with all electrons in x2c-TZVPPall and diffuse functions. The polarisability is the electronic part alone, from the dipole in small static fields."}, "checks_against_measurements": ["On 13 measured peak cross sections of main-group molecules (etchants, CO2 and halides of Si, Ga, Ge and Sn), BEB on Hartree–Fock's levels is off by a mean of 1.54 Å² (20.6%), and it misses the limits that were set beforehand (20% in values, 50% in their differences, and 85% of those with the right sign). Its mean signed error is -9.8%, and its largest is 3.71 Å². Its differences between related molecules are 38% off, and 10 of the 11 that are clearly not zero have the right sign. On those 13, BEB on G₀W₀'s levels is off by 22.7%, and misses the limits too. On 7 more (alcohols, oxides of nitrogen and C2H2), which are too few to judge, the two are off by 12.5% and 20.6%, or 16.1% and 19.5% with a rough value for SiMe4.", "The rates, and the cross sections away from the peak, aren't checked.", "On 240 measured photoelectron bands up to 20 eV, of 50 small closed-shell molecules with no metal (matched in order), G₀W₀ is off by a mean of 0.24 eV (1.6%) and at most 1.0 eV, which passes the limit of 3% that was set beforehand. On 58 measured first bands of closed shells, many with heavy atoms, G₀W₀ is off by a mean of 0.15 eV (1.3%) and at most 0.5 eV, which passes the limit of 3% that was set beforehand. Radicals' aren't checked.", "On 16 measured polarisabilities (of hydrides, halides, three metallocenes and OsO4), ωB97M-V is off by a mean of 0.31 Å³ (3.6%), which passes the limit of 6% that was set beforehand, as do its trends. Its mean signed error is -2.2%, and its largest is 0.93 Å³. Its differences between related molecules are 11% off, and 23 of the 23 that are clearly not zero have the right sign."], "vertical_ionisation_energy_eV": {"ωB97M-V": 10.18, "PBE0-D3(BJ)": 10.14, "r²SCAN-D4": 10.11, "B2GP-PLYP-D3(BJ)": 10.21, "CCSD(T)": 10.3}, "Hartree–Fock_orbitals_[binding_eV,kinetic_eV,electrons]": [[10.7, 19.9, 4, "moved to the ionisation energy"], [12.9, 25.3, 2], [14.3, 27.9, 2], [15.1, 31.1, 2], [16.4, 25.1, 2], [17.6, 24.5, 2], [22.9, 32.1, 2], [26.7, 25.5, 2], [29.8, 25.6, 2], [306.5, 436.0, 4]], "BEB_cross_section_Å²": {"12 eV": 0.606, "15 eV": 1.74, "20 eV": 3.99, "30 eV": 7.04, "50 eV": 9.4, "70 eV": 9.75, "100 eV": 9.29, "200 eV": 7.14, "500 eV": 4.08, "1000 eV": 2.45}, "its_peak": {"eV": 68, "Å²": 9.75}, "BEB_rate_coefficient_for_Maxwellian_electrons_m³_per_s": {"kT = 2 eV": {"value": 3e-16, "with_the_methods'_highest_and_lowest_ionisation_energies": [2.8e-16, 3.1e-16]}, "kT = 3 eV": {"value": 2.3e-15, "with_the_methods'_highest_and_lowest_ionisation_energies": [2.2e-15, 2.4e-15]}, "kT = 5 eV": {"value": 1.5e-14, "with_the_methods'_highest_and_lowest_ionisation_energies": [1.4e-14, 1.5e-14]}, "kT = 10 eV": {"value": 7.2e-14, "with_the_methods'_highest_and_lowest_ionisation_energies": [7.1e-14, 7.3e-14]}}, "on_G₀W₀'s_levels": {"G₀W₀_levels_[binding_eV,kinetic_eV,electrons,make-up]": [[10.4, 20.3, 4, "93% Br 4p"], [12.6, 26.3, 2, "41% Br 4p, 36% C 2p"], [13.6, 28.3, 2, "52% C 2p, 42% H 1s"], [14.2, 31.6, 2, "72% C 2p"], [15.5, 25.1, 2, "58% C 2p, 23% H 1s"], [16.4, 24.7, 2, "64% C 2p, 28% H 1s"], [20.7, 33.3, 2, "33% C 2s, 33% H 1s"], [23.5, 28.2, 2, "36% Br 4s, 32% C 2s"], [25.9, 23.5, 2, "42% Br 4s, 35% C 2s"], [280.4, 435.5, 4, "99% C 1s", "DFT's"]], "BEB_cross_section_Å²": {"12 eV": 0.498, "15 eV": 1.72, "20 eV": 4.15, "30 eV": 7.49, "50 eV": 9.97, "70 eV": 10.3, "100 eV": 9.81, "200 eV": 7.52, "500 eV": 4.29, "1000 eV": 2.57}, "its_peak": {"eV": 67, "Å²": 10.3}, "BEB_rate_coefficient_for_Maxwellian_electrons_m³_per_s": {"kT = 2 eV": 2.7e-16, "kT = 3 eV": 2.3e-15, "kT = 5 eV": 1.5e-14, "kT = 10 eV": 7.6e-14}, "agreement": "Its first level, at 10.40 eV, is 1% above ωB97M-V's vertical ionisation energy without its spin–orbit shift. Its peak is 6% above that on Hartree–Fock's levels, and its rate at kT = 3 eV is 2% below theirs."}, "in_ωB97M-V": {"dipole_moment_D": 2.07, "mean_polarisability_Å³": 7.38}, "atoms_in_ωB97X-D3(BJ)_Å": "C 0.000 0.000 0.000; C -1.511 -0.075 -0.070; Br -2.106 -0.607 -1.843; H 0.388 0.730 -0.712; H 0.305 0.301 1.007; H 0.450 -0.969 -0.222; H -1.919 -0.816 0.614; H -1.981 0.887 0.123", "run_times": ["ωB97X-D3(BJ) relaxations of a neutral species, with its vibrations, and its single points in four functionals and with spin–orbit coupling, and its ions at that structure, its Hartree–Fock orbitals and its dipole in small fields, in PySCF (8 atoms): 185 s on 4 vCPUs (AMD EPYC).", "ωB97X-D3(BJ) single points of a neutral and its cation, with the neutral's Hartree–Fock orbitals and G0W0 levels, in PySCF (8 atoms): 32 s on 4 vCPUs (AMD EPYC)."]}